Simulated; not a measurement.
{"series": "Impurities in place of O at interface 1, in a stack of amorphous Al₂O₃ between TiN(001) electrodes with 5.2 more O per nm², by the element", "what_changes": "the element", "about": "These values are gathered from the members' own records, and the series may have further members that aren't given here. A pair of members is compared in the methods that have both. The methods disagree on it if two put it in opposite orders, each by more than any stated margin, and it's otherwise too close to tell if one is within that margin. Signs are counted likewise. A percentage is null where the mean size is within the margin. Agreement between methods doesn't show that they're right.", "quantities": [{"quantity": "the formation energy at the electrode's Fermi level, with atoms from their elements, in eV", "methods_and_checks": ["Plane-wave PAW DFT, with waves that fade out about a cutoff of 510 eV and end at 561, a shifted 2×2×1 k-mesh and 0.2 eV of Gaussian smearing, extrapolated to none. The meta-GGA r²SCAN relaxed all the atoms, and so did the screened hybrid HSE06 for a defect that was put over 3.5 Å into the oxide. The other values, with the meta-GGA LAK's and the GGA PBEsol's, are single points on r²SCAN's structures. Each functional's last run had a search for lower electronic states, and a free spin unless a note says otherwise. A hybrid gives the oxide the widest gap of these, and is the least suited to the metal. Against 10 measured barriers for electrons, in stacks with stoichiometric interfaces, HSE06 was 1.34 eV off on average (42% of their size), mostly too low. That failed our check, as it did no better between like cases than predicting no change. Against 8 measured barriers for electrons, in stacks with oxidised interfaces, HSE06 was 0.80 eV off on average (25% of their size), mostly too low. That failed our check, as it did no better between like cases than predicting no change. A defect's shift of the barrier had the measured sign in 9 of 9 cases in HSE06, as a median over sites, though 7 of those medians were under 0.1 eV. No formation energy or size of a shift was checked. The cell is neutral, so any charge on the defect comes from the electrodes, whose Fermi level sets it. Every value is for this cell's 8.6 × 10¹³ defects per cm², with no correction to a lone defect. Inside the oxide that density favours smaller charges, lowers a positive defect's levels and raises a negative one's. No value has vibrations or temperature. The site lies 1.9 Å from the electrode's outer plane at interface 1, where O302 had two Al and one Ti."], "members": [{"member": "C", "note": "The barrier's shift is this form's, and not the defect's in general. In r²SCAN another form is 0.01 eV higher, and at this cell's density shifts it by −0.21 eV instead of +0.00.", "HSE06": 7.86, "LAK": 7.89, "r²SCAN": 7.92, "PBEsol": 8.02}, {"member": "H", "HSE06": 4.52, "LAK": 4.8, "r²SCAN": 4.72, "PBEsol": 4.37}, {"member": "N", "HSE06": 3.73, "LAK": 3.72, "r²SCAN": 3.76, "PBEsol": 3.74}], "agreement": {"margin": 0.05, "all methods": {"on_each_member's_sign": {"agree": 3, "disagree": 0}, "on_each_pair's_order": {"agree": 3, "disagree": 0}}, "LAK against HSE06": {"on_each_member's_sign": {"agree": 3, "disagree": 0}, "on_each_pair's_order": {"agree": 3, "disagree": 0}, "mean_difference": 0.1, "mean_absolute_difference_as_percent_of_the_mean_size": 2.0, "mean_absolute_difference_in_changes_between_members_as_percent_of_their_mean_size": 7.0}, "r²SCAN against HSE06": {"on_each_member's_sign": {"agree": 3, "disagree": 0}, "on_each_pair's_order": {"agree": 3, "disagree": 0}, "mean_difference": 0.0967, "mean_absolute_difference_as_percent_of_the_mean_size": 1.8, "mean_absolute_difference_in_changes_between_members_as_percent_of_their_mean_size": 4.1}, "PBEsol against HSE06": {"on_each_member's_sign": {"agree": 3, "disagree": 0}, "on_each_pair's_order": {"agree": 3, "disagree": 0}, "mean_difference": 0.00667, "mean_absolute_difference_as_percent_of_the_mean_size": 2.0, "mean_absolute_difference_in_changes_between_members_as_percent_of_their_mean_size": 7.5}}}, {"quantity": "the shift of the electron barrier at the nearer interface, in eV", "methods_and_checks": ["Plane-wave PAW DFT, with waves that fade out about a cutoff of 510 eV and end at 561, a shifted 2×2×1 k-mesh and 0.2 eV of Gaussian smearing, extrapolated to none. The meta-GGA r²SCAN relaxed all the atoms, and so did the screened hybrid HSE06 for a defect that was put over 3.5 Å into the oxide. The other values, with the meta-GGA LAK's and the GGA PBEsol's, are single points on r²SCAN's structures. Each functional's last run had a search for lower electronic states, and a free spin unless a note says otherwise. A hybrid gives the oxide the widest gap of these, and is the least suited to the metal. Against 10 measured barriers for electrons, in stacks with stoichiometric interfaces, HSE06 was 1.34 eV off on average (42% of their size), mostly too low. That failed our check, as it did no better between like cases than predicting no change. Against 8 measured barriers for electrons, in stacks with oxidised interfaces, HSE06 was 0.80 eV off on average (25% of their size), mostly too low. That failed our check, as it did no better between like cases than predicting no change. A defect's shift of the barrier had the measured sign in 9 of 9 cases in HSE06, as a median over sites, though 7 of those medians were under 0.1 eV. No formation energy or size of a shift was checked. The cell is neutral, so any charge on the defect comes from the electrodes, whose Fermi level sets it. Every value is for this cell's 8.6 × 10¹³ defects per cm², with no correction to a lone defect. Inside the oxide that density favours smaller charges, lowers a positive defect's levels and raises a negative one's. No value has vibrations or temperature. The site lies 1.9 Å from the electrode's outer plane at interface 1, where O302 had two Al and one Ti."], "members": [{"member": "C", "note": "The barrier's shift is this form's, and not the defect's in general. In r²SCAN another form is 0.01 eV higher, and at this cell's density shifts it by −0.21 eV instead of +0.00.", "HSE06": -0.01, "LAK": 0.0, "r²SCAN": 0.0, "PBEsol": 0.04}, {"member": "H", "HSE06": -0.14, "LAK": -0.12, "r²SCAN": -0.12, "PBEsol": -0.1}, {"member": "N", "HSE06": 0.04, "LAK": 0.04, "r²SCAN": 0.04, "PBEsol": 0.04}], "agreement": {"margin": 0.02, "all methods": {"on_each_member's_sign": {"agree": 2, "disagree": 0, "too_close_to_tell": 1}, "on_each_pair's_order": {"agree": 2, "disagree": 0, "too_close_to_tell": 1}}, "LAK against HSE06": {"on_each_member's_sign": {"agree": 2, "disagree": 0, "too_close_to_tell": 1}, "on_each_pair's_order": {"agree": 3, "disagree": 0}, "mean_difference": 0.01, "mean_absolute_difference_as_percent_of_the_mean_size": 15.8, "mean_absolute_difference_in_changes_between_members_as_percent_of_their_mean_size": 11.1}, "r²SCAN against HSE06": {"on_each_member's_sign": {"agree": 2, "disagree": 0, "too_close_to_tell": 1}, "on_each_pair's_order": {"agree": 3, "disagree": 0}, "mean_difference": 0.01, "mean_absolute_difference_as_percent_of_the_mean_size": 15.8, "mean_absolute_difference_in_changes_between_members_as_percent_of_their_mean_size": 11.1}, "PBEsol against HSE06": {"on_each_member's_sign": {"agree": 2, "disagree": 0, "too_close_to_tell": 1}, "on_each_pair's_order": {"agree": 2, "disagree": 0, "too_close_to_tell": 1}, "mean_difference": 0.03, "mean_absolute_difference_as_percent_of_the_mean_size": 47.4, "mean_absolute_difference_in_changes_between_members_as_percent_of_their_mean_size": 27.8}}}]}